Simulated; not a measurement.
{"material": "amorphous Ti₀.₆Sc₀.₄O₁.₈ on 4H-SiC", "family": "amorphous insulators on GaN and silicon carbide", "design": {"channel": "4H-SiC", "host": "Ti", "guest": "Sc", "share": 0.4, "nitrogen": 0}, "what": "one cell of amorphous Ti₀.₆Sc₀.₄O₁.₈", "formula": "Sc16Ti24O72", "method": "Quenched from the melt with the learned potential PET-MAD, which also gave the vibrations, and relaxed with its cell in r²SCAN (our DFT code). The gap with vibrations is from one snapshot, so its difference from the gap at rest is noisy. A gap is at Γ. It passes over one filled level for every 20 anions, and up to as many empty ones that are spread over fewer than ten atoms. The optical permittivity is from r²SCAN in VASP.", "check_against_measurements": {"summary": "Barriers for holes were compared with 18 photoemission values from three groups, mostly of simple oxides on GaN. A change of insulator within one group's values was 0.63 eV off, against 1.03 eV for predicting no change, but among the metal oxides alone it was hardly better than predicting no change. Barriers for electrons failed the same check (1.6 eV off, no better than no change), and oxynitrides, the interface's own dipole and the other properties are unchecked.", "properties": {"barrier for holes": {"bar": "missed, with an error in a change of 0.63 eV, where 0.5 was allowed and predicting no change gives 1.03", "least_change_taken_as_resolved": "0.65 eV"}}, "failed": {"barrier for electrons": "an error in a change of 1.63 eV, against a bar of 0.50 and 1.60 for predicting no change"}}, "known_limit": "Against 12 measured cases on GaN and SiC, ten of this method's conduction edges were within about 0.8 eV, as often high as low. MgO's was about 3 eV too low, and that of an oxide of Al and Ti 1.5 eV too high. So a change in the barrier for electrons between insulators was no better than predicting none.", "caveats": ["By our own rule, a cell is partly crystallised if its cations' strongest Bragg peak is over half a perfect crystal's. Glassy ones have 0.15 to 0.4 of it, and some lie between.", "The hybrid's gaps of these glasses can miss those of real films by about 2 eV either way. Silica's is 9.9 eV against a measured 8.9 (Afanas'ev and Stesmans, 2000), and MgO's barriers on GaN are 2.3 eV for holes and 0.1 for electrons, against a measured 1.2 and 2.8 (Supardan and colleagues, 2019)."], "quench_ps": 14.7, "partly_crystallised": false, "density_g_cm3": 3.418, "optical_permittivity_zz": 4.434, "gap_ev": {"r2scan": 3.388, "hse06": 4.621, "dielectric_dependent_pbe0": 5.147, "dielectric_dependent_pbe0_with_vibrations": 4.889}, "cations": {"Sc": {"anions_around": 5.938, "median_bond_angstrom": 2.114}, "Ti": {"anions_around": 5.375, "median_bond_angstrom": 1.933}}, "largest_force_left_ev_angstrom": 0.039, "structure_from_learned_potential": {"lattice_angstrom": [[11.357, 0.0, 0.0], [0.0, 11.357, 0.0], [0.0, 0.0, 11.357]], "sites_fractional": [["O", 0.0013, 0.0281, 0.719], ["Sc", 0.4908, 0.571, 0.2622], ["Sc", 0.8955, 0.7025, 0.8504], ["Sc", 0.1661, 0.2426, 0.4466], ["Ti", 0.1067, 0.304, 0.7021], ["O", 0.1259, 0.0913, 0.3557], ["O", 0.3138, 0.978, 0.422], ["O", 0.1766, 0.1763, 0.6165], ["Ti", 0.7482, 0.3805, 0.2469], ["O", 0.3411, 0.8668, 0.2022], ["O", 0.3677, 0.8625, 0.9097], ["Ti", 0.6537, 0.1894, 0.4586], ["Sc", 0.667, 0.1843, 0.7933], ["O", 0.0996, 0.3829, 0.5577], ["O", 0.6153, 0.3037, 0.3362], ["O", 0.1157, 0.3544, 0.3015], ["O", 0.1973, 0.2291, 0.8347], ["O", 0.2084, 0.033, 0.1349], ["O", 0.4293, 0.7795, 0.5448], ["Sc", 0.8845, 0.1342, 0.6268], ["Ti", 0.5687, 0.7197, 0.4778], ["Ti", 0.181, 0.0349, 0.7085], ["Sc", 0.7305, 0.9078, 0.0568], ["Sc", 0.4009, 0.9767, 0.0781], ["O", 0.5241, 0.2994, 0.821], ["O", 0.6507, 0.8799, 0.4927], ["Ti", 0.9454, 0.3986, 0.4779], ["O", 0.2443, 0.7559, 0.3949], ["O", 0.9224, 0.4496, 0.1716], ["Sc", 0.9135, 0.0013, 0.878], ["O", 0.0051, 0.1135, 0.97], ["Ti", 0.2911, 0.0685, 0.2933], ["O", 0.848, 0.9637, 0.5566], ["O", 0.3286, 0.6261, 0.2068], ["O", 0.5873, 0.7242, 0.3088], ["O", 0.9568, 0.5846, 0.7167], ["Ti", 0.735, 0.7018, 0.2394], ["O", 0.2387, 0.6527, 0.8555], ["Ti", 0.1812, 0.371, 0.9492], ["O", 0.9818, 0.3403, 0.9793], ["Ti", 0.3121, 0.6563, 0.4913], ["O", 0.7673, 0.5673, 0.8712], ["Ti", 0.789, 0.9198, 0.3841], ["Ti", 0.6462, 0.6395, 0.9453], ["O", 0.0166, 0.7742, 0.4915], ["O", 0.1679, 0.7722, 0.0514], ["O", 0.2144, 0.6305, 0.6208], ["O", 0.7421, 0.8839, 0.23], ["Ti", 0.0023, 0.5742, 0.1132], ["Ti", 0.2368, 0.4885, 0.2658], ["O", 0.1661, 0.973, 0.8687], ["O", 0.7859, 0.0727, 0.995], ["O", 0.8605, 0.8497, 0.9445], ["O", 0.8493, 0.3266, 0.3569], ["O", 0.1436, 0.4677, 0.0885], ["Ti", 0.8587, 0.2183, 0.0153], ["O", 0.1172, 0.4427, 0.8043], ["O", 0.4335, 0.0892, 0.2106], ["O", 0.1048, 0.6105, 0.2482], ["O", 0.7156, 0.2072, 0.6106], ["O", 0.25, 0.5177, 0.415], ["O", 0.5629, 0.9122, 0.6917], ["O", 0.697, 0.72, 0.0766], ["O", 0.8281, 0.7826, 0.6921], ["O", 0.3466, 0.0398, 0.6982], ["O", 0.5281, 0.1086, 0.4891], ["O", 0.9014, 0.6811, 0.1927], ["Sc", 0.9356, 0.1344, 0.3353], ["Ti", 0.1276, 0.6106, 0.7484], ["Ti", 0.5149, 0.9027, 0.8557], ["O", 0.6843, 0.5337, 0.2399], ["O", 0.3392, 0.1044, 0.9681], ["O", 0.8401, 0.4375, 0.5803], ["O", 0.5631, 0.9307, 0.0137], ["O", 0.8183, 0.7407, 0.3872], ["O", 0.0637, 0.7722, 0.7905], ["Sc", 0.9904, 0.861, 0.6395], ["Ti", 0.2083, 0.8026, 0.9048], ["Ti", 0.4924, 0.3829, 0.9599], ["Ti", 0.7221, 0.9023, 0.6503], ["O", 0.9382, 0.9603, 0.3565], ["O", 0.3877, 0.4217, 0.2422], ["O", 0.7699, 0.0303, 0.7554], ["O", 0.9573, 0.2761, 0.7305], ["O", 0.7516, 0.2929, 0.1193], ["O", 0.6005, 0.761, 0.8551], ["O", 0.3181, 0.2172, 0.3546], ["O", 0.6708, 0.6427, 0.564], ["O", 0.4621, 0.5917, 0.4343], ["O", 0.1741, 0.2544, 0.0693], ["Sc", 0.4408, 0.964, 0.5566], ["Sc", 0.4631, 0.2622, 0.2463], ["Sc", 0.8456, 0.6179, 0.5672], ["Ti", 0.1717, 0.0998, 0.998], ["O", 0.3334, 0.3982, 0.9374], ["O", 0.1599, 0.9212, 0.602], ["O", 0.5409, 0.5329, 0.9986], ["O", 0.511, 0.2898, 0.0779], ["O", 0.7546, 0.091, 0.3783], ["O", 0.9723, 0.2098, 0.4909], ["Sc", 0.3919, 0.1689, 0.8213], ["Sc", 0.1337, 0.9092, 0.419], ["O", 0.0844, 0.824, 0.2711], ["O", 0.9794, 0.5868, 0.9554], ["Sc", 0.9055, 0.4303, 0.8451], ["Ti", 0.2301, 0.759, 0.2099], ["Ti", 0.9903, 0.7029, 0.341], ["Ti", 0.046, 0.3297, 0.1563], ["O", 0.954, 0.2008, 0.1717], ["O", 0.5387, 0.072, 0.8386], ["O", 0.9548, 0.5551, 0.4282], ["O", 0.784, 0.2875, 0.882]]}, "structure_after_r2scan": {"lattice_angstrom": [[11.29, -0.061, 0.074], [-0.061, 11.45, 0.171], [0.074, 0.171, 11.351]], "sites_fractional": [["O", 0.0008, 0.0247, 0.7163], ["Sc", 0.4931, 0.5685, 0.2687], ["Sc", 0.8953, 0.7065, 0.8553], ["Sc", 0.1631, 0.2414, 0.4482], ["Ti", 0.1075, 0.3045, 0.7039], ["O", 0.1249, 0.0902, 0.3589], ["O", 0.3142, 0.9739, 0.4167], ["O", 0.1762, 0.1767, 0.6204], ["Ti", 0.7523, 0.3828, 0.245], ["O", 0.3441, 0.8622, 0.1938], ["O", 0.3664, 0.8644, 0.9071], ["Ti", 0.6561, 0.1861, 0.4529], ["Sc", 0.6667, 0.1877, 0.7892], ["O", 0.0979, 0.3793, 0.5557], ["O", 0.6156, 0.3002, 0.3316], ["O", 0.118, 0.3518, 0.2996], ["O", 0.2018, 0.2393, 0.8359], ["O", 0.2091, 0.0364, 0.1376], ["O", 0.4284, 0.7757, 0.5453], ["Sc", 0.8841, 0.1326, 0.6266], ["Ti", 0.5699, 0.7137, 0.4828], ["Ti", 0.1791, 0.0305, 0.7053], ["Sc", 0.7297, 0.9079, 0.055], ["Sc", 0.4028, 0.9834, 0.0782], ["O", 0.5216, 0.2996, 0.8162], ["O", 0.6559, 0.8714, 0.4953], ["Ti", 0.9415, 0.3974, 0.4835], ["O", 0.2449, 0.7524, 0.394], ["O", 0.9232, 0.449, 0.1732], ["Sc", 0.9176, 0.0055, 0.8796], ["O", 0.007, 0.1186, 0.9696], ["Ti", 0.2894, 0.0737, 0.2941], ["O", 0.8471, 0.9648, 0.5573], ["O", 0.3327, 0.625, 0.2094], ["O", 0.5902, 0.7197, 0.315], ["O", 0.9545, 0.5893, 0.7215], ["Ti", 0.7378, 0.7007, 0.24], ["O", 0.2375, 0.6568, 0.8573], ["Ti", 0.1813, 0.3764, 0.9464], ["O", 0.9782, 0.3436, 0.9794], ["Ti", 0.3121, 0.6535, 0.4924], ["O", 0.7683, 0.5704, 0.8783], ["Ti", 0.788, 0.9161, 0.3837], ["Ti", 0.6457, 0.6426, 0.9477], ["O", 0.0136, 0.7688, 0.4938], ["O", 0.1644, 0.7693, 0.052], ["O", 0.212, 0.6298, 0.6227], ["O", 0.7447, 0.8812, 0.2293], ["Ti", 0.0063, 0.5746, 0.1133], ["Ti", 0.2378, 0.4882, 0.2695], ["O", 0.163, 0.9748, 0.8689], ["O", 0.7872, 0.0733, 0.996], ["O", 0.8628, 0.8527, 0.9451], ["O", 0.8429, 0.3307, 0.3648], ["O", 0.1438, 0.4685, 0.0868], ["Ti", 0.856, 0.2207, 0.0154], ["O", 0.1109, 0.4446, 0.8025], ["O", 0.4329, 0.0922, 0.2095], ["O", 0.1069, 0.6077, 0.2487], ["O", 0.7158, 0.2048, 0.6052], ["O", 0.2498, 0.5151, 0.4179], ["O", 0.56, 0.9152, 0.6887], ["O", 0.6945, 0.7207, 0.0789], ["O", 0.8262, 0.7829, 0.6954], ["O", 0.3455, 0.0384, 0.6929], ["O", 0.5296, 0.1028, 0.4837], ["O", 0.9031, 0.678, 0.1939], ["Sc", 0.9384, 0.1288, 0.3361], ["Ti", 0.1256, 0.6144, 0.7527], ["Ti", 0.5152, 0.9052, 0.8547], ["O", 0.6851, 0.5332, 0.2406], ["O", 0.338, 0.106, 0.9635], ["O", 0.8434, 0.4378, 0.5934], ["O", 0.5622, 0.9339, 0.0117], ["O", 0.8205, 0.739, 0.387], ["O", 0.0635, 0.7744, 0.7906], ["Sc", 0.9877, 0.861, 0.6378], ["Ti", 0.2062, 0.8045, 0.9053], ["Ti", 0.4901, 0.3859, 0.9516], ["Ti", 0.7219, 0.9032, 0.6543], ["O", 0.9406, 0.9557, 0.3584], ["O", 0.3904, 0.4222, 0.2477], ["O", 0.7698, 0.0309, 0.757], ["O", 0.9593, 0.2676, 0.7316], ["O", 0.7508, 0.2952, 0.1185], ["O", 0.6077, 0.7685, 0.8565], ["O", 0.3174, 0.2174, 0.3556], ["O", 0.6719, 0.6351, 0.5684], ["O", 0.4623, 0.5872, 0.4415], ["O", 0.1745, 0.2571, 0.0674], ["Sc", 0.4378, 0.9605, 0.5544], ["Sc", 0.4635, 0.2635, 0.2433], ["Sc", 0.8479, 0.6179, 0.5706], ["Ti", 0.1722, 0.1043, 0.9991], ["O", 0.3324, 0.4118, 0.9307], ["O", 0.1586, 0.9203, 0.5982], ["O", 0.5393, 0.5334, 0.994], ["O", 0.503, 0.2927, 0.0716], ["O", 0.7562, 0.0869, 0.3745], ["O", 0.9722, 0.2084, 0.4879], ["Sc", 0.3912, 0.1686, 0.8123], ["Sc", 0.1337, 0.9054, 0.4161], ["O", 0.0857, 0.8205, 0.2708], ["O", 0.9841, 0.5897, 0.9556], ["Sc", 0.9038, 0.4332, 0.8424], ["Ti", 0.2329, 0.7559, 0.2086], ["Ti", 0.9906, 0.6999, 0.3419], ["Ti", 0.0468, 0.33, 0.1557], ["O", 0.9515, 0.2024, 0.174], ["O", 0.537, 0.074, 0.833], ["O", 0.953, 0.5525, 0.4304], ["O", 0.7824, 0.2897, 0.8795]]}, "run_times": ["r²SCAN and HSE06 on the channel's crystal in our DFT code (8 atoms): 8 s on 16 vCPUs (Intel Xeon).", "melt, quench and vibrations of the glass with PET-MAD, 6 runs (112 atoms): 1,436 to 2,249 s each on 4 vCPUs (AMD EPYC, Intel Xeon).", "r²SCAN relaxation of the glass in our DFT code, 6 runs (112 atoms): 162 to 376 s each on 16 vCPUs (AMD EPYC, Intel Xeon).", "levels of the glass in our DFT code, once with HSE06 and twice with dielectric-dependent PBE0, 6 runs (112 atoms): 349 to 673 s each on 16 vCPUs (AMD EPYC, Intel Xeon).", "melt and quench of the insulator on the channel with PET-MAD, 10 runs (278 atoms): 983 to 1,704 s each on 16 vCPUs (AMD EPYC, Intel Xeon).", "r²SCAN relaxation of the stack in our DFT code, 10 runs (374 atoms): 190 to 573 s each on 16 vCPUs (AMD EPYC, Intel Xeon)."]}